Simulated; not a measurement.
{"material": "amorphous Co₆₃Ni₂₃Nb₁₄", "nominal_atomic_percent": {"Co": 63.0, "Nb": 14.0, "Ni": 23.0}, "how_its_cells_were_made": "The learned potential PET-OMat-S 1.0 cooled 4 melts of about 100 atoms (starting temperature 1800 to 2000 K) at 15 to 140 K/ps, with its pressure corrected to DFT's, to 45% of their starting temperature, and then to 300 K in a few ps. VASP, in r²SCAN at one k-point, with collinear spin from a ferromagnetic start, then relaxed each glass's atoms and volume at 0 K. So fast a quench leaves more disorder than a real glass has, and the composition may really crystallise or unmix.", "cell": "Number 1 of 3. One cell's values scatter about the glass's.", "atoms_in_the_cell": {"Co": 62, "Nb": 14, "Ni": 23}, "structure": {"method": "A learned potential's quench, relaxed in r²SCAN by VASP.", "cubic_cell_side_angstrom": 10.549, "positions_angstrom": {"Co": [[8.86, 8.14, 4.08], [0.92, 8.04, 9.71], [4.83, 3.55, 5.76], [8.07, 6.01, 4.56], [8.38, 4.87, 0.23], [0.83, 4.39, 7.86], [3.46, 4.6, 3.92], [3.16, 2.16, 4.32], [6.11, 4.31, 10.22], [1.17, 9.47, 1.26], [1.7, 0.8, 5.76], [7.03, 8.31, 7.74], [6.17, 2.42, 1.03], [6.7, 7.94, 5.31], [10.5, 6.22, 3.63], [7.05, 8.91, 9.95], [6.57, 7.24, 3.1], [2.01, 3.81, 10.29], [7.7, 10.17, 4.14], [5.59, 1.93, 9.2], [6.8, 6.33, 9.01], [5.94, 10.0, 6.04], [1.46, 5.53, 5.88], [1.93, 9.08, 4.87], [1.14, 4.27, 3.88], [6.64, 0.45, 2.23], [3.71, 2.17, 0.15], [9.14, 2.67, 7.48], [6.58, 6.74, 0.76], [3.78, 10.42, 4.6], [2.25, 6.81, 4.0], [10.52, 4.44, 1.52], [2.89, 7.73, 0.58], [10.21, 10.35, 4.75], [8.61, 9.35, 6.2], [5.49, 0.11, 0.05], [9.71, 9.62, 0.15], [10.13, 0.51, 7.06], [9.76, 4.99, 5.87], [5.56, 9.39, 3.58], [4.41, 6.57, 2.46], [4.31, 7.74, 4.75], [4.97, 7.9, 9.6], [5.35, 3.18, 3.42], [8.62, 7.06, 6.7], [2.45, 7.51, 6.6], [5.2, 8.65, 1.34], [3.82, 5.66, 6.12], [4.79, 5.66, 8.22], [4.39, 5.85, 0.07], [3.38, 9.73, 6.75], [4.33, 4.01, 1.5], [6.06, 1.79, 6.93], [0.27, 5.57, 9.98], [0.4, 8.62, 3.2], [9.54, 9.15, 8.43], [4.79, 7.84, 7.15], [1.6, 0.38, 3.24], [7.78, 0.52, 0.25], [1.18, 10.27, 9.26], [0.13, 7.61, 5.53], [0.98, 9.2, 7.13]], "Nb": [[3.77, 3.47, 8.35], [8.0, 8.85, 1.79], [1.19, 1.39, 0.64], [1.3, 2.01, 8.12], [10.37, 2.51, 5.33], [7.38, 3.65, 5.45], [7.67, 0.38, 8.17], [4.13, 0.89, 2.29], [9.0, 7.21, 10.01], [8.88, 2.49, 1.26], [8.79, 4.93, 8.23], [6.91, 4.67, 2.37], [2.17, 5.53, 1.67], [2.45, 6.14, 8.87]], "Ni": [[8.14, 1.18, 5.76], [5.6, 5.52, 4.44], [2.32, 2.94, 2.2], [0.17, 2.29, 2.92], [0.17, 6.8, 7.76], [3.11, 8.87, 2.71], [8.74, 6.41, 2.1], [9.73, 1.08, 9.43], [3.84, 1.49, 6.59], [3.2, 10.09, 0.34], [0.34, 7.21, 1.3], [2.96, 8.74, 8.77], [7.85, 2.08, 3.49], [9.56, 0.23, 2.39], [7.81, 2.69, 9.54], [6.41, 3.88, 7.87], [10.2, 3.34, 9.81], [3.37, 0.73, 8.86], [2.32, 3.38, 6.12], [5.26, 10.0, 8.32], [5.77, 1.26, 4.55], [6.5, 5.93, 6.59], [9.21, 4.12, 3.53]]}}, "density": {"method": "The volume that VASP's r²SCAN gave after the learned potential's quench.", "known_error": "Against 31 measured amorphous metals it was 3% high on average, and its root-mean-square error in a change was 9%.", "g_per_cm3": 8.92}}